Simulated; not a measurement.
{"formula": "MnNi15Al4", "space_group": "P4/mmm", "property": "magnetic moments under pressure", "method": {"name": "r²SCAN, from cells of slightly less and more volume with the shape and atoms relaxed, at 0 K", "program": "dft", "known_error": "In our tests of r²SCAN on three strongly magnetic metals, the net moment's fall with pressure was within 12% of the measured one in two of them, but three times too small in YFe₂, and in 29 crystals whose d ln m/d ln V was 1 or more, another meta-GGA found no magnetic order in half, and typically differed by a factor of two in the rest."}, "notes": ["The remaining notes are on the crystal's structure and ground state.", "r²SCAN can give a metal moments that are too large, or that the real one lacks, and can choose the wrong order."], "structure": {"cell": {"a": 3.536, "c": 17.613}, "sites": [["Mn", "1a", 0, 0, 0], ["Ni", "1c", 0.5, 0.5, 0], ["Ni", "2e", 0, 0.5, 0.5], ["Ni", "2h", 0.5, 0.5, 0.2012], ["Ni", "2h", 0.5, 0.5, 0.4003], ["Ni", "4i", 0, 0.5, 0.1011], ["Ni", "4i", 0, 0.5, 0.3004], ["Al", "2g", 0, 0, 0.2008], ["Al", "2g", 0, 0, 0.4002]], "relaxed_in": "r²SCAN", "starting_structure": "a calculated one from the Alexandria database"}, "values": {"log_moment_slope_with_log_volume": 0.89, "hydrostatic_bulk_modulus_GPa": 198}, "ground_state": {"method": "r²SCAN", "program": "dft", "energy_above_hull_meV_per_atom": 5, "magnetic_order": "ferromagnetic"}, "notes_on_the_results": {"notes": ["With 2% less and more volume (steps of 0.02 in ln V), and the shape and atoms relaxed, in the same magnetic order, the pressure changes by +4.14 and −3.78 GPa, which is a bulk modulus of 198 GPa. Each 1% of volume changes a by 0.33% and c by 0.33%.", "The integral of the spin density's size, which is 0.60 μB per atom, changes by −1.84% when squeezed and by +1.73% when stretched, so d ln m/d ln V is 0.89. The net moment changes by −0.138 and +0.124 μB per formula unit."]}, "run_times": {"this_property": ["r²SCAN relaxation in a fixed cell, 7 runs (20 atoms, 392 k-points, spin-polarised): from 52 s (1 step) to 97 s (3 steps) on 16 vCPUs (Intel Xeon), summing to 8.5 min."]}}